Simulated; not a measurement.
{"formula": "Eu2O3", "space_group": "P-3m1", "property": "dielectric response", "method": {"name": "PBEsol+U (U = 8.8 eV on Eu) perturbation theory, at 0 K, in its magnetic order", "program": "dft", "known_error": "In our tests of PBEsol on magnetic insulators, nearly all with a U, the electronic permittivity was typically 17% above the measured one (17 crystals, whose mean errors ran from 5 to 40%), and the static one typically 15% off, mostly too high, and at worst by about 43% (19, many measured at room temperature)."}, "notes": ["The indices and the reflectance, at normal incidence, hold well below the gap and above the vibrations, and the polarisability is by Clausius and Mossotti's relation. A single permittivity is a mean over directions, and the single index and the reflectance follow from the mean electronic permittivity. The principal indices are listed lowest first, and the birefringence is their spread.", "Tensors have x along a and y in the plane of a and b, and a Born tensor is that of the atom at its site's listed position, with a row for each direction of the field. An element's sites are numbered in the structure's order.", "The listed frequencies are harmonic, at Γ and transverse, with each degenerate set given once. Stability away from Γ wasn't calculated.", "The remaining notes are on the crystal's structure and ground state.", "A real form can lie above another if it is made at high pressure or temperature. DFT can also misrank two forms, as r²SCAN puts rutile above anatase, and hcp Co above bcc.", "r²SCAN puts Eu's filled 4f levels too high, which narrows the gap of a compound of divalent Eu or closes it, and its volume can be 5% too small. It also binds trivalent Eu too weakly, by about 0.6 eV for each Eu atom beyond its usual error, in our test against measurement.", "Beside the open 4f shell of trivalent Ce, Eu or Yb, the gap in r²SCAN usually opens at the 4f levels, and was 4 to 8 times too narrow in our tests on five oxides.", "r²SCAN can choose the wrong magnetic order, or give one to a crystal that really has none."], "caution": "The crystal's structure or ground state is in some doubt; see the notes after the results.", "structure": {"cell": {"a": 3.765, "c": 5.84}, "sites": [["Eu", "2d", "1/3", "2/3", 0.2438], ["O", "1a", 0, 0, 0], ["O", "2d", "1/3", "2/3", 0.6494]], "relaxed_in": "r²SCAN", "starting_structure": "a calculated one from the Materials Project"}, "values": {"static_permittivity": 20.7, "electronic_permittivity": 4.85, "ionic_permittivity": 15.9, "refractive_index": 2.2, "principal_refractive_indices": [2.187, 2.209, 2.209], "birefringence": 0.022, "reflectance_below_the_gap": 0.141, "electronic_polarisability_Å3_per_formula_unit": 9.49, "static_permittivity_tensor": [[20.6, 0, 0], [0, 20.6, 0], [0, 0, 21.1]], "electronic_permittivity_tensor": [[4.88, 0, 0], [0, 4.88, 0], [0, 0, 4.79]], "born_charges_e": [{"site": "Eu", "mean": 3.89, "tensor": [[4.0, 0, 0], [0, 4.0, 0], [0, 0, 3.67]]}, {"site": "O1", "mean": -2.57, "tensor": [[-2.62, 0, 0], [0, -2.62, 0], [0, 0, -2.47]]}, {"site": "O2", "mean": -2.61, "tensor": [[-2.69, 0, 0], [0, -2.69, 0], [0, 0, -2.44]]}], "infrared_active_frequencies_cm-1": [216, 229, 425, 465], "permittivity_that_each_adds": [8.73, 5.36, 1.72, 0.1], "other_optical_frequencies_cm-1": [107, 191, 440, 466], "highest_polar_longitudinal_frequency_cm-1": 587}, "measured": ["Measured on Eu2O3 (Ia-3): electronic permittivity 4.45 (square of refractive index).", "Measured on Eu2O3 (Ia-3): electronic permittivity 4.4 (from n squared).", "Measured on Eu2O3 (Ia-3): highest zone-centre phonon 559 cm⁻¹ (powder, Raman).", "Measured on Eu2O3 (C2/m): refractive index 2.07 (at 589 nm, 7-coordinate polymorph).", "Measured on Eu2O3 (B, C2/m): refractive index 2.07 (at 589 nm).", "Measured on Eu2O3 (B-type, C2/m): refractive index 2.07 (at 589 nm, only one index listed).", "Measured on Eu2O3 (cubic, Mn2O3 type, Ia-3): static permittivity 10.2.", "Measured on Eu2O3 (phase not stated): static permittivity 10.2 (293 K, at 0.5 to 1.5 MHz)."], "ground_state": {"method": "r²SCAN", "program": "dft", "energy_above_hull_meV_per_atom": 26, "magnetic_order": "ferromagnetic"}, "notes_on_the_results": {"notes": ["In r²SCAN the gap is under 0.3 eV, so the crystal was relaxed again in PBEsol+U, with a U of 8.8 eV on Eu. These results are for that crystal, and the structure that is given is the one from which it began. The new cell is 1.3% smaller, and its gap on the k-mesh is 2.59 eV.", "Of the 15.9 that the ions add to the mean permittivity, 8.73 comes from the vibration at 216 cm⁻¹ (kinetic energy 92% O), 5.36 from that at 229 cm⁻¹ (87% O and 13% Eu) and 1.72 from that at 425 cm⁻¹ (94% O). The polar vibrations' mean frequency, weighted by what each adds and taken over inverse squares, is 230 cm⁻¹.", "The lowest optical vibration's kinetic energy is 97% Eu, and the highest one's 97% O.", "The structure's symmetry forbids piezoelectricity.", "The remaining notes are on the crystal's structure and ground state.", "The crystal lies 26 meV per atom above another structure of this formula, a measured one (COD 2300536) in space group Ia-3.", "Its Eu has a moment of about 6 μB, which marks it as trivalent, or nearly so. The real trivalent ion has no moment in its ground state, since its orbital moment, which is left out here, cancels its spin. r²SCAN also puts its one empty majority-spin 4f level at or just above the Fermi level, which closes any real gap or makes it far too narrow."]}, "run_times": {"this_property": ["PBEsol+U single point, 5 runs (5 atoms, spin-polarised): from 5 s (144 k-points) to 17 s (700 k-points) on 4 vCPUs (Intel Xeon), summing to 39 s.", "PBEsol+U search for the lowest filling of the orbitals, 2 runs (5 atoms, 36 k-points, spin-polarised, light settings): 3 to 10 s each on 4 vCPUs (Intel Xeon).", "PBEsol+U relaxation (5 atoms, 144 k-points, spin-polarised, 5 steps): 14 s on 4 vCPUs (Intel Xeon).", "PBEsol+U single point with band energies, 2 runs (5 atoms, 700 k-points, spin-polarised): 7 s (bands at 4 k-points) and 14 s (bands at 126 k-points) on 4 vCPUs (Intel Xeon).", "PBEsol+U DFPT Γ-point phonons, permittivity and Born charges with their ground state (5 atoms, 243 k-points, 400-point k-mesh for the field's response in a reduced basis, 864-point k-mesh for the sum of the electric susceptibility, spin-polarised): 97 s on 16 vCPUs (Intel Xeon).", "Together these used 32 vCPU-minutes."]}}